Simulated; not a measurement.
{"formula": "KAuPuSe3", "space_group": "Cmcm", "property": "magnetic ordering temperature, exchange couplings and magnons", "method": {"name": "r²SCAN linear response, with a classical Monte Carlo", "program": "The DFT code and UppASD 6.0.2", "known_error": "Our tests had too few crystals with such spins to give its error."}, "notes": ["The spins are turned slightly, with all the electrons free to relax, and the energy is mapped on E = −Σ J e·e over pairs of unit vectors, so a positive J favours parallel spins.", "The response is on a k-mesh of 48 points, with 252 empty bands and a smearing of 0.05 eV.", "The Curie–Weiss temperature is much rougher than an ordering temperature, and can have the wrong sign where couplings compete.", "With the same couplings, quantum spins S would have mean-field and Curie–Weiss temperatures (S + 1)/S times as large as these classical ones.", "An element's sites are numbered as they come in the structure.", "The remaining notes are on the crystal's structure and ground state.", "A partly filled 5f shell has several states in r²SCAN, and a calculation can end in one that is up to 0.1 eV per atom above the lowest, with another gap and another ranking of the magnetic orders.", "r²SCAN puts the filled 5f levels of plutonium too high and the empty ones too low, so the real gap may be much wider than r²SCAN's.", "r²SCAN+rVV10 can choose the wrong magnetic order, or give one to a crystal that really has none."], "caution": "The crystal's structure or ground state is in some doubt; see the notes after the results.", "structure": {"cell": {"a": 4.195, "b": 14.262, "c": 10.704}, "sites": [["K", "4c", 0, 0.2505, 0.25], ["Au", "4c", 0, 0.5471, 0.25], ["Pu", "4a", 0, 0, 0], ["Se", "4c", 0, 0.9301, 0.25], ["Se", "8f", 0, 0.3678, 0.542]], "relaxed_in": "r²SCAN+rVV10", "starting_structure": "a calculated one from the Alexandria database"}, "values": {"neel_temperature_K": null}, "ground_state": {"method": "r²SCAN+rVV10", "program": "dft", "energy_above_hull_meV_per_atom": 0, "magnetic_order": "antiferromagnetic"}, "notes_on_the_results": {"notes": ["Because of the f moments of Pu, none of the figures below is given as a value.", "In this calculation it is an insulator, with a gap of 0.16 eV. That is judged on a k-mesh, between whose points so narrow a gap may close. Its spins are Pu 4.02 μB, with what they induce around them. The moments on Se1 (0.12 μB) and Se2 (0.11 μB) count as induced, and not as spins. Spin–orbit coupling is left out, and the functional describes the f moments of Pu badly, so what follows may be far from the truth.", "The chief couplings in meV, each with the first atom's number of such neighbours and how their spins lie: Pu–Pu +9.0 (2 at 4.20 Å, parallel), +11.9 (2 at 5.35 Å, parallel), +0.44 (4 at 6.80 Å, parallel), −0.8 (2 at 8.39 Å, parallel), −0.5 (4 at 9.51 Å, opposed).", "All of one atom's couplings add up to: Pu +43.8 meV. In such a sum each counts as positive where it favours this order. The model fades them out between 7 and 14 Å, and each sum is of the faded ones, though the chief couplings are given whole. In the model, parallel spins lie 1.4 meV per spin above this order, with the structure held.", "In the model this order is stable against every small turn, so no spiral, canting or other order lies lower.", "In a classical Monte Carlo (UppASD) it orders at 96 K, against 170 K in mean field. The Curie–Weiss temperature is +159 K for these classical spins.", "Magnons, by UppASD's linear spin-wave theory without anisotropy: their band is 42 meV wide, and long waves travel at 2.5 km/s in the fastest direction and 0.73 in the slowest.", "The remaining notes are on the crystal's structure and ground state.", "The ground state's moments on plutonium are the spins alone, without the orbital moments that spin–orbit coupling brings. The real moments on plutonium, and their order, may be quite different, or they may vanish."]}, "run_times": {"this_property": ["r²SCAN single point (24 atoms, 32 k-points, spin-polarised, light settings): 60 s on 16 vCPUs (Intel Xeon).", "r²SCAN single point with exchange couplings (24 atoms, 48 k-points, spin-polarised): 12 min on 32 vCPUs (Intel Xeon).", "UppASD, classical Heisenberg Monte Carlo temperature scan with the model's ground state and spin waves (4 spins and 148 couplings per cell, supercells of some thousands of spins): 39 s on 16 vCPUs (AMD EPYC).", "Together these used 6.7 vCPU-hours."]}}